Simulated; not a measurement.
{"formula": "Sc4PdZn2Al", "space_group": "R-3m", "property": "relaxed structure and formation energy", "method": {"name": "r²SCAN", "program": "dft", "known_error": "On alloys and other crystals with few anions or none in our tests, it missed measured formation enthalpies by 0.05 eV per atom and volumes by 1.5% on average. Its competing phases and elements may have used any of our builds. Put on one zero, their energies agreed within 0.13 meV per atom in nine of ten, but about one magnetic run in fifty ended in another state."}, "notes": ["A learned potential took the relaxation's first steps, and DFT finished it. No distortion of lower symmetry was looked for, except any that an order of spins or orbitals brings, so the crystal may be unstable against one.", "The hull is built from a list of measured and predicted phases of these elements, in the same method. Most of those were relaxed by a learned potential and then loosely by DFT, which in a few left the potential's cell as it was.", "In our tests the cohesive energies of 22 transition metals missed by 0.4 eV per atom on average, and a compound carries its elements' errors in proportion.", "The states at the Fermi level are averaged over about 0.1 eV.", "A label such as Sc1 counts that element's sites, in the structure's order.", "Our list of phases has no other structure of this formula, so none was compared."], "structure": {"cell": {"a": 4.721, "c": 23.043}, "sites": [["Sc", "6c", 0, 0, 0.1214], ["Sc", "6c", 0, 0, 0.3722], ["Pd", "3a", 0, 0, 0], ["Zn", "6c", 0, 0, 0.2459], ["Al", "3b", 0, 0, 0.5]], "relaxed_in": "r²SCAN", "before_relaxation": {"source": "a calculated one from the Alexandria database", "space_group": "R-3m", "cell": {"a": 4.736, "c": 23.208}, "sites": [["Sc", "6c", 0, 0, 0.1224], ["Sc", "6c", 0, 0, 0.3727], ["Pd", "3a", 0, 0, 0], ["Zn", "6c", 0, 0, 0.2465], ["Al", "3b", 0, 0, 0.5]]}}, "values": {"formation_energy_eV_per_atom": -0.553, "energy_above_hull_meV_per_atom": 8, "cohesive_energy_eV_per_atom": 3.9, "band_gap_eV": 0.0, "states_at_fermi_level_per_eV_per_atom": 0.54, "unenhanced_sommerfeld_coefficient_mJ_per_K2_per_mol_of_atoms": 1.26, "density_g_per_cm3": 4.97, "volume_Å3_per_atom": 18.53, "magnetic_order": "none", "dimensions_of_bonding": 3, "is_polar": false, "nearest_neighbours_Å": {"Sc–Pd": 2.8, "Sc–Zn": 2.84, "Sc–Al": 2.92}, "neighbours": {"Sc1": "1 Pd at 2.80 Å, 4 Zn (3 at 2.84 and 1 at 2.87 Å), 3 Al at 2.92 Å and 6 Sc (3 at 3.32 and 3 at 3.43 Å)", "Sc2": "3 Pd at 2.87 Å, 4 Zn (1 at 2.91 and 3 at 2.95 Å), 1 Al at 2.95 Å and 6 Sc (3 at 3.26 and 3 at 3.32 Å)", "Pd": "8 Sc (2 at 2.80 and 6 at 2.87 Å) [cube]", "Zn": "8 Sc at 2.84 to 2.95 Å and 3 Al at 3.28 Å", "Al": "8 Sc (6 at 2.92 and 2 at 2.95 Å) and 6 Zn at 3.28 Å"}, "shortest_distances_of_other_pairs_Å": {"Pd–Zn": 3.39}, "lowest_mixture_of_other_formulas": [{"formula": "ScZn", "space_group": "Pm-3m", "share_of_atoms": 0.5, "formation_energy_eV_per_atom": -0.407, "structure_is_from": "the Materials Project"}, {"formula": "Sc11Pd4Al9", "space_group": "Cmmm", "share_of_atoms": 0.21, "formation_energy_eV_per_atom": -0.677, "structure_is_from": "Alexandria"}, {"formula": "Sc2Pd", "space_group": "Fd-3m", "share_of_atoms": 0.171, "formation_energy_eV_per_atom": -0.662, "structure_is_from": "the Materials Project"}, {"formula": "Sc6Pd5Al7", "space_group": "P6_3/mcm", "share_of_atoms": 0.118, "formation_energy_eV_per_atom": -0.864, "structure_is_by_analogy": true}], "energy_above_that_mixture_meV_per_atom": 8}, "notes_on_the_results": {"notes": ["The formation energy is relative to hcp Sc (ferromagnetic in r²SCAN, unlike the real metal; the moments lower that metal by about 40 meV per Sc atom), fcc Pd (ferromagnetic in r²SCAN, unlike the real metal; the moments lower that metal by about 10 meV per Pd atom), hcp Zn and fcc Al.", "No lower state came from starting with parallel spins."]}, "run_times": {"relaxation_and_ground_state": ["The learned potential PET-MAD, first guess at the structure, which DFT may not use (8 atoms): 17 s on 4 vCPUs (AMD EPYC).", "r²SCAN single point, 5 runs (8 atoms): from 6 s (256 k-points, light settings) to 14 s (784 k-points) on 4 vCPUs (AMD EPYC), summing to 54 s.", "r²SCAN relaxation (8 atoms, 256 k-points, 5 steps): 15 s on 4 vCPUs (AMD EPYC).", "r²SCAN single point with band energies (8 atoms, 338 k-points, bands at 154 k-points): 9 s on 16 vCPUs (AMD EPYC).", "Together these used 8.1 vCPU-minutes."]}}